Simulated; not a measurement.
{"material": "amorphous In₁₃Te₈₇", "family": "selector and phase-change alloys", "design": {"base": "Te", "second": "In", "second_percent": 13, "third": null, "third_percent": 0, "fourth": null, "fourth_percent": 0}, "nominal_atomic_percent": {"In": 13.0, "Te": 87.0}, "method": "One cell of this glass. A learned potential (a NEP) made a melt of about 100 atoms at 1400 K. The DFT code then cooled it on r²SCAN+rVV10's own forces, from 1200 to 300 K at 14 K/ps under 0.3 GPa, at Γ, with large-core PAW datasets, a cutoff of 300 eV, a smearing of 0.15 eV, steps of 12 fs and a loose convergence of the electrons. It then relaxed the atoms and the volume at 0 K, with its usual datasets. One cell's values scatter about the glass's. The load was chosen to bring six trial glasses near their measured densities when a learned potential cooled them. So fast a quench leaves more disorder than a real glass has, and the composition may really crystallise or unmix. The DFT code calculated the cells in r²SCAN+rVV10 at Γ, without spin. A cell counts as relaxed if no force is over 0.15 eV/Å. A learned potential proposes how the ions follow a strain or a field, and directions in which it slides are pinned. That can leave one cell's modulus a fifth too high. The moduli are Voigt's averages, an upper bound. Neighbours are counted within 0.4 Å of the sum of their covalent radii but not across four-membered rings, and their means are over the atoms. The mean bond length averages each kind of bond's median. The formation energy is from the elements' crystals, in the same build and at the same cutoff but on their own k-meshes, with no correction. The electrons' responses are plain r²SCAN's. ε∞ and the Born charges are by perturbation theory, on a shifted 2×2×2 mesh. The spectrum is the DFT code's, of independent electrons on a 2×2×2 mesh, with the empty bands raised by HSE06's shift. Tauc's line is fitted where α is 100,000 to 400,000 per cm. The index is at 1550 nm, from that spectrum alone. The index leaves out the defects' absorption, below the Tauc gap or under 0.25 eV in r²SCAN. From that cut up to the foot of the range of Tauc's fit, or to 0.2 eV above the cut if that is higher, ε₂ is capped by a curve of Tauc's form, (1 − cut/E)², which is scaled to meet the spectrum there, so that ε₂ falls to zero with no step. That shape is a choice. The cut, and the share of ε₂ that the cap keeps, are the whole glass's. A nearly gapless cell's index can be a fifth from the others'. In plain r²SCAN this cell's gap is 0.73 eV at Γ, but 0.65 eV on the spectrum's mesh, so a gap at Γ overstates its band gap.", "check_against_measurements": "None of these values has been checked against measurements.", "atoms_in_the_cell": {"In": 12, "Te": 85}, "density_g_per_cm3": 5.585, "youngs_modulus_gpa": null, "mean_coordination": 2.495, "mean_bond_length_angstrom": 2.826, "formation_energy_ev_per_atom": -0.021, "static_dielectric_constant": 27.68, "refractive_index": 4.017, "tauc_gap_ev": 0.891, "bulk_modulus_gpa": null, "shear_modulus_gpa": null, "electronic_dielectric_constant": 14.554, "hse06_gap_between_levels_at_gamma_ev": 1.078, "failures": [], "structure_relaxed_by_dft": {"cubic_cell_side_angstrom": 15.375, "positions_angstrom": {"In": [[7.812, 10.123, 8.15], [10.384, 5.711, 3.08], [1.713, 11.637, 10.353], [5.689, 15.104, 6.306], [4.162, 4.042, 10.549], [1.799, 5.296, 13.423], [10.488, 15.194, 5.854], [3.783, 1.38, 14.175], [13.814, 3.479, 12.305], [4.237, 4.763, 3.845], [7.769, 12.276, 5.209], [6.8, 5.997, 7.099]], "Te": [[0.88, 6.866, 11.228], [13.232, 6.675, 5.83], [14.365, 12.333, 10.007], [8.012, 15.053, 4.48], [10.027, 13.833, 0.86], [13.571, 8.858, 1.891], [12.178, 14.937, 14.884], [4.931, 13.281, 3.077], [7.763, 4.217, 2.869], [1.966, 14.209, 13.97], [6.705, 3.466, 11.593], [11.36, 3.88, 1.04], [10.655, 4.599, 5.774], [12.34, 1.755, 4.556], [3.261, 13.95, 11.043], [8.154, 1.378, 15.222], [14.67, 4.742, 14.738], [13.445, 12.979, 7.037], [3.416, 0.409, 4.754], [7.9, 7.894, 14.909], [9.879, 11.536, 6.825], [9.619, 8.425, 3.451], [14.195, 2.108, 6.637], [4.592, 9.35, 3.706], [2.684, 9.627, 1.632], [2.408, 2.111, 1.317], [7.879, 4.205, 15.198], [9.044, 8.484, 10.18], [2.758, 10.225, 8.148], [10.903, 9.024, 1.095], [13.404, 6.35, 3.007], [0.448, 3.54, 4.745], [3.448, 3.08, 7.96], [12.458, 6.199, 9.09], [2.204, 10.004, 12.614], [5.242, 12.347, 6.46], [10.542, 0.336, 8.601], [11.027, 3.5, 11.995], [2.207, 0.318, 9.181], [13.847, 12.028, 14.324], [1.598, 7.868, 3.526], [11.252, 10.214, 11.399], [0.508, 5.883, 6.229], [14.662, 0.738, 12.56], [9.726, 6.451, 13.251], [0.193, 14.26, 6.093], [14.921, 10.17, 5.126], [5.001, 2.087, 3.19], [1.454, 11.975, 4.794], [8.094, 14.569, 9.158], [6.224, 0.941, 12.734], [14.844, 0.262, 9.808], [9.587, 11.725, 14.558], [5.595, 14.253, 0.546], [15.089, 2.048, 0.391], [7.129, 10.638, 12.11], [9.972, 1.782, 2.122], [11.386, 14.547, 12.202], [15.128, 9.599, 13.843], [5.946, 11.465, 9.724], [6.219, 6.552, 3.011], [11.871, 13.047, 4.456], [13.398, 14.9, 3.064], [3.972, 5.492, 6.596], [14.825, 12.241, 1.528], [2.266, 2.804, 12.212], [1.097, 14.548, 1.351], [3.897, 6.814, 10.322], [8.866, 13.481, 12.494], [3.921, 6.366, 14.922], [6.158, 1.165, 8.601], [0.407, 8.962, 7.657], [5.051, 3.928, 0.122], [5.823, 8.301, 13.149], [6.785, 6.365, 9.884], [11.918, 8.086, 13.09], [10.157, 7.298, 7.875], [15.108, 4.602, 10.038], [11.32, 3.619, 9.249], [8.029, 3.666, 5.904], [13.446, 9.686, 9.577], [7.001, 8.534, 5.991], [1.879, 5.278, 2.445], [4.107, 12.463, 14.367], [6.727, 11.021, 2.747]]}}, "notes_on_the_results": {"why_null": "Values of youngs_modulus_gpa, bulk_modulus_gpa and shear_modulus_gpa that aren't known to be sound are left out."}, "run_times": ["melt and quench on a learned NEP in LAMMPS, and an anneal on PET-MAD-S 1.6, of which only 4 hot melts are used here, 6 runs (97 to 104 atoms): 841 to 1,400 s each on 4 vCPUs (AMD EPYC).", "r²SCAN+rVV10 dynamics in the DFT code, for one of a quench's four stages, 16 runs (97 to 104 atoms): 155 to 255 s each on one H100.", "r²SCAN+rVV10 relaxation, 4 runs (97 to 104 atoms): 168 to 450 s each on 8 vCPUs (Intel Xeon).", "r²SCAN optical spectrum and HSE06 levels in the DFT code, 4 runs (97 to 104 atoms): 177 to 424 s each on 16 vCPUs (AMD EPYC, Intel Xeon).", "r²SCAN+rVV10 elastic constants in the DFT code, with the ions' moves proposed by the learned potential PET-MAD-S 1.6, 4 runs (97 to 104 atoms): 208 to 640 s each on 16 vCPUs (AMD EPYC, Intel Xeon).", "r²SCAN response to a field in the DFT code, 2 runs (97 to 104 atoms): 25 to 37 s each on one H100.", "r²SCAN+rVV10 force constants in the DFT code, along moves proposed by the learned potential PET-MAD-S 1.6, 2 runs (97 to 104 atoms): 180 to 233 s each on 16 vCPUs (AMD EPYC)."]}